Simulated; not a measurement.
{"formula": "BaB2Se4", "space_group": "I4/m", "property": "band gap", "method": {"name": "HSE06, without phonons or spin–orbit coupling, but for the values that name the coupling", "program": "dft", "known_error": "In our tests on 150 semiconductors to which it gave 1 to 4 eV, HSE06 missed the measured gap by 0.3 eV on average, and was up to about 1 eV too narrow in ionic ones."}, "notes": ["HSE06's band edges were sought on its k-mesh, at points where the ground state's bands lie at or near their edges, and where its own levels pointed to a narrower gap. So a place that symmetry doesn't fix is usually taken from those bands, and is only rough.", "In our tests on 16 gaps under 4 eV, HSE06 with the coupling was 0.2 eV narrower than measured on average, and it can be 1 eV narrower in an ionic crystal.", "Coordinates of k are in the reciprocal axes of the conventional cell.", "The remaining notes are on the crystal's structure and ground state.", "The crystal lies 56 meV per atom above another structure of this formula, one built by analogy with a form of BaB₂S₄, in space group Cc."], "structure": {"cell": {"a": 7.888, "c": 5.415}, "sites": [["Ba", "2a", 0, 0, 0], ["B", "4d", 0, 0.5, 0.25], ["Se", "8h", 0.1647, 0.3882, 0]], "relaxed_in": "r²SCAN", "starting_structure": "a calculated one from the Alexandria database"}, "values": {"band_gap_eV": 3.16, "gap_type": "indirect", "valence_top_at": "near k = (0.34, 0.57, 0)", "conduction_bottom_at": "zone-boundary point k = (0.5, 0.5, 0)", "least_direct_gap_eV": 3.25, "least_direct_gap_at": "zone-boundary point k = (0.5, 0.5, 0)", "band_gap_with_spin_orbit_eV": 3.07}, "ground_state": {"method": "r²SCAN", "program": "dft", "energy_above_hull_meV_per_atom": 56, "band_gap_eV": 2.61, "magnetic_order": "none"}, "notes_on_the_results": {"notes": ["At their nearest, the two edges' k-points lie 0.14 Å⁻¹ apart.", "The gap with spin–orbit coupling is HSE06's, less the 0.09 eV that the coupling takes from the gap in r²SCAN on this structure."]}, "run_times": {"this_property": ["HSE06 single point with band energies (7 atoms, 81 k-points, bands at 10 k-points): 11 s on 16 vCPUs (AMD EPYC).", "r²SCAN+SOC single point with band energies (7 atoms, 48 k-points, with a search for the band edges over many further k-points): 7 s on 16 vCPUs (AMD EPYC).", "Together these used 4.8 vCPU-minutes.", "Of these, the runs added for a study of the band edges with spin–orbit coupling (methods run: r²SCAN+SOC) used 1.9 vCPU-minutes.", "A calculation may also rest on runs that weren't added for it."]}}